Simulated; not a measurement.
{"formula": "Sc2HfAl", "space_group": "P4/mmm", "property": "magnetic ground state among collinear orders", "method": {"name": "r²SCAN", "program": "dft", "known_error": "On metals with no moment on V to Ni or in an f shell in our tests, it told rightly whether a magnet has a net moment or is an antiferromagnet in 4 of 7, gave moments to 7 of 18 that have no magnetic order, and made weak magnets' moments several times too large. Its competing phases and elements may have used any of our builds. Put on one zero, their energies agreed within 0.13 meV per atom in nine of ten, but about one magnetic run in fifty ended in another state."}, "notes": ["The moments are spins alone, and a site's is that within a sphere whose radius is about 0.4 of its atom's shortest bond.", "The values with spin–orbit coupling rest on a further run, with no atom moved and the spins started along c. All the others leave it out.", "The polarisation is averaged over about 0.1 eV."], "caution": "Some of these results are doubtful; see the notes after them.", "values": {"magnetic_order": "ferromagnetic", "kind_of_order_is_decided_in_this_method": false, "net_moment_μB_per_formula_unit": 1.65, "magnetisation_T": 0.23, "site_moments_μB": {"Sc": 0.33, "Hf": 0.49, "Al": -0.04}, "spin_polarisation_at_fermi_level_percent": 0, "with_spin_orbit": {"sizes_of_spin_moments_μB": {"Sc": 0.33, "Hf": 0.48}, "net_spin_moment_μB_per_formula_unit": 1.64}, "without_it_on_the_same_k_points": {"sizes_of_spin_moments_μB": {"Sc": 0.33, "Hf": 0.49}, "net_spin_moment_μB_per_formula_unit": 1.67}, "list_of_orders": [{"order": "parallel spins", "energy_meV_per_magnetic_atom": 0}, {"order": "spins opposed in none of the Hf–Hf pairs at 4.36 Å and all at 4.45 Å (no moment on Sc)", "energy_meV_per_magnetic_atom": 3.7}, {"order": "spins opposed in half of the Sc–Sc pairs at 4.36 Å (0.4 μB on only half of the Sc and no moment on Hf)", "energy_meV_per_magnetic_atom": 6.3}]}, "structure": {"cell": {"a": 4.36, "c": 4.451}, "sites": [["Sc", "2e", 0, 0.5, 0.5], ["Hf", "1a", 0, 0, 0], ["Al", "1c", 0.5, 0.5, 0]], "relaxed_in": "r²SCAN", "starting_structure": "a calculated one from the Alexandria database"}, "ground_state": {"method": "r²SCAN", "program": "dft", "energy_above_hull_meV_per_atom": 86}, "notes_on_the_results": {"notes": ["By their coarse meshes of k-points, the list's energies can be several meV off.", "The magnetic order is undecided, since the lowest states are too close to rank with confidence. One of them has opposed spins and no net moment, and the values are for another. DFT often gives a metal weak moments that the real one lacks, so this one's may not be real.", "This is the lowest state found from 11 collinear starts. The list's distances and energies, per Sc or Hf atom, are from rougher runs with fewer k-points, on the structure relaxed from parallel spins. With the full k-points, and relaxed only where that promised a gain, the best other state lies 2.9 meV per Sc or Hf atom higher. The list leaves out further states, from +10.9 up."]}}